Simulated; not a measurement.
{"formula": "Mn2Pd5Pt5", "space_group": "C2/m", "property": "relaxed structure and formation energy", "method": {"name": "r²SCAN", "program": "dft", "known_error": "On magnetic metals in our tests, it missed measured formation enthalpies by 0.08 eV per atom and volumes by 2% on average. Its competing phases and elements may have used any of our builds. Put on one zero, their energies agreed within 0.13 meV per atom in nine of ten, but about one magnetic run in fifty ended in another state."}, "notes": ["A learned potential took the relaxation's first steps, and DFT finished it. No distortion of lower symmetry was looked for, except any that an order of spins or orbitals brings, so the crystal may be unstable against one.", "The values with spin–orbit coupling rest on a further run, with no atom moved and the spins started along c. All the others leave it out.", "The hull is built from a list of measured and predicted phases of these elements, in the same method. Most of those were relaxed by a learned potential and then loosely by DFT, which in a few left the potential's cell as it was.", "In our tests the cohesive energies of 22 transition metals missed by 0.4 eV per atom on average, and a compound carries its elements' errors in proportion.", "The states at the Fermi level are averaged over about 0.1 eV.", "A label such as Pd1 counts that element's sites, in the structure's order.", "The formation energy is relative to antiferromagnetic δ-Mn (lower in r²SCAN than its usual form), fcc Pd (ferromagnetic in r²SCAN, unlike the real metal; the moments lower that metal by about 10 meV per Pd atom) and fcc Pt.", "Our list of phases has no other structure of this formula, so none was compared.", "r²SCAN can give a metal moments that are too large, or that the real one lacks, and can choose the wrong order."], "structure": {"cell": {"a": 11.75, "b": 3.91, "c": 8.715, "beta": 116.34}, "sites": [["Mn", "4i", 0.0831, 0, 0.7515], ["Pd", "2a", 0, 0, 0], ["Pd", "4i", 0.1654, 0, 0.499], ["Pd", "4i", 0.2549, 0, 0.2521], ["Pt", "2d", 0, 0.5, 0.5], ["Pt", "4i", 0.3327, 0, 0.9984], ["Pt", "4i", 0.4197, 0, 0.7497]], "relaxed_in": "r²SCAN", "before_relaxation": {"source": "a calculated one from the Alexandria database", "space_group": "C2/m", "cell": {"a": 11.803, "b": 3.928, "c": 8.793, "beta": 116.24}, "sites": [["Mn", "4i", 0.0829, 0, 0.7517], ["Pd", "2a", 0, 0, 0], ["Pd", "4i", 0.1649, 0, 0.4989], ["Pd", "4i", 0.2556, 0, 0.2523], ["Pt", "2d", 0, 0.5, 0.5], ["Pt", "4i", 0.3323, 0, 0.9982], ["Pt", "4i", 0.42, 0, 0.7494]]}}, "values": {"formation_energy_eV_per_atom": -0.315, "energy_above_hull_meV_per_atom": 16, "cohesive_energy_eV_per_atom": 4.93, "band_gap_eV": 0.0, "states_at_fermi_level_per_eV_per_atom": 0.83, "unenhanced_sommerfeld_coefficient_mJ_per_K2_per_mol_of_atoms": 1.96, "density_g_per_cm3": 14.97, "volume_Å3_per_atom": 14.95, "magnetic_order": "antiferromagnetic", "kind_of_order_is_decided_in_this_method": true, "net_moment_μB_per_formula_unit": 0.0, "formation_energy_with_spin_orbit_eV_per_atom": -0.307, "band_gap_with_spin_orbit_eV": 0.0, "states_at_fermi_level_with_spin_orbit_per_eV_per_atom": 0.87, "dimensions_of_bonding": 3, "is_polar": false, "nearest_neighbours_Å": {"Pd–Pt": 2.73, "Pt–Pt": 2.73, "Mn–Pd": 2.74, "Mn–Pt": 2.74}, "neighbours": {"Mn": "7 Pt (2 at 2.74, 3 at 2.76 and 2 at 2.77 Å) and 5 Pd (3 at 2.74, 1 at 2.76 and 1 at 2.77 Å) [cuboctahedron]", "Pd1": "2 Mn at 2.74 Å, 8 Pt at 2.77 Å and 2 Pd at 2.82 Å [cuboctahedron]", "Pd2": "5 Pt (4 at 2.76 and 1 at 2.81 Å), 5 Pd (2 at 2.76 and 3 at 2.78 Å) and 2 Mn at 2.76 and 2.77 Å [cuboctahedron]", "Pd3": "6 Pt at 2.73 to 2.83 Å, 2 Mn at 2.74 Å and 4 Pd (2 at 2.76, 1 at 2.78 and 1 at 2.82 Å) [cuboctahedron]", "Pt1": "6 Pd (2 at 2.73 and 4 at 2.76 Å), 2 Pt at 2.73 Å and 4 Mn at 2.77 Å [cuboctahedron]", "Pt2": "5 Pd (1 at 2.74 and 4 at 2.77 Å), 4 Pt (1 at 2.76, 2 at 2.77 and 1 at 2.78 Å) and 3 Mn at 2.76 Å [cuboctahedron]", "Pt3": "3 Pt (1 at 2.73, 1 at 2.76 and 1 at 2.78 Å), 2 Mn at 2.74 Å and 7 Pd at 2.76 to 2.83 Å [cuboctahedron]"}, "shortest_distances_of_other_pairs_Å": {"Mn–Mn": 3.91}, "lowest_mixture_of_other_formulas": [{"formula": "MnPt3", "space_group": "Pm-3m", "share_of_atoms": 0.5, "formation_energy_eV_per_atom": -0.515, "structure_is_from": "the Materials Project"}, {"formula": "MnPd4Pt", "space_group": "Cmmm", "share_of_atoms": 0.25, "formation_energy_eV_per_atom": -0.294, "structure_is_by_analogy": true}, {"formula": "Pd", "share_of_atoms": 0.25}], "energy_above_that_mixture_meV_per_atom": 16}, "notes_on_the_results": {"notes": ["The relaxed crystal is itself among the listed phases, one from Alexandria."]}, "run_times": {"relaxation_and_ground_state": ["The learned potential PET-OMat, first guess at the structure, which DFT may not use (12 atoms): 7 s on 4 vCPUs (Intel Xeon).", "r²SCAN single point (12 atoms, 54 k-points, spin-polarised): 25 s on 4 vCPUs (AMD EPYC).", "r²SCAN single point, 17 runs (spin-polarised): from 10 s (12 atoms, 240 k-points, light settings) to 99 s (24 atoms, 324 k-points) on 16 vCPUs, summing to 9.9 min.", "r²SCAN relaxation, 2 runs (spin-polarised, 4 steps): 23 s (12 atoms, 240 k-points) and 57 s (24 atoms, 120 k-points) on 16 vCPUs (AMD EPYC).", "r²SCAN single point with band energies (24 atoms, 324 k-points, bands at 177 k-points, spin-polarised): 2.4 min on 16 vCPUs (AMD EPYC).", "r²SCAN single point with density of states (24 atoms, 100 k-points, 800-point k-mesh for the density of states, spin-polarised): 1.7 min on 16 vCPUs (AMD EPYC).", "r²SCAN+SOC single point with density of states (24 atoms, 100 k-points, 800-point k-mesh for the density of states): 5.8 min on 16 vCPUs (AMD EPYC).", "Together these used 5.7 vCPU-hours."]}}